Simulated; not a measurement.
{"series": "On LaF₃(0001), one La atom takes one Cl after another", "what_changes": "their number", "about": "These values are gathered from the members' own records, and the series may have further members that aren't given here. A pair of members is compared in the methods that have both. The methods disagree on it if two put it in opposite orders, each by more than any stated margin, and it's otherwise too close to tell if one is within that margin. Signs are counted likewise. A percentage is null where the mean size is within the margin. Agreement between methods doesn't show that they're right.", "quantities": [{"quantity": "the energy to take up the last ligand from its acid, in eV", "methods_and_checks": ["A model of a step in thermal atomic layer etching. Materials and reagents are varied systematically, so this pair needn't be a known or workable etch. Each value is the energy of its equation's right side less the left, so a large positive one is a very unfavourable step. What isn't in square brackets is a gas. Each gas is the one written molecule, though some would condense or form dimers, as those of Al and Ga do strongly. Plane-wave PAW DFT, with no zero-point terms. Learned potentials proposed the structures, r²SCAN+rVV10 converged them, and any other method is a single point on those. RPBE has no dispersion term, so can put a state that dispersion binds, as it does a large adsorbed molecule, far too high. This sort missed our check against the temperatures at which chlorosilanes and TiCl₄ begin to etch fluoride powders, which tests only an order. Over 17 cases, the energy of an atom's whole removal from one flat face in r²SCAN+rVV10 put 28 of 38 like pairs (74%) in the measured order, where the mark was 75% and chance gives 50%. Those cases rest on seven slabs, and no other ligand or sort of surface was tested. With two or more ligands on the atom, one search alone can miss a far lower form. "], "members": [{"member": "1", "note": "[surface] + HCl → [La with 1 Cl] + HF.", "r²SCAN+rVV10": -0.15, "HSE06-D3(BJ)": -0.3, "rev-vdW-DF2": -0.1, "RPBE": 0.07, "ωB97M-V": -0.22}, {"member": "2", "note": "[La with 1 Cl] + HCl → [La with 2 Cl] + HF.", "r²SCAN+rVV10": -0.13, "HSE06-D3(BJ)": -0.28, "rev-vdW-DF2": -0.08, "RPBE": 0.11, "ωB97M-V": -0.17}, {"member": "3", "note": "[La with 2 Cl] + HCl → [La with 3 Cl] + HF.", "r²SCAN+rVV10": -0.12, "HSE06-D3(BJ)": -0.27, "rev-vdW-DF2": -0.07, "RPBE": 0.1, "ωB97M-V": -0.18}], "agreement": {"margin": 0.03, "all methods but RPBE": {"on_each_member's_sign": {"agree": 3, "disagree": 0}, "on_each_pair's_order": {"agree": 0, "disagree": 0, "too_close_to_tell": 3}}, "all methods": {"on_each_member's_sign": {"agree": 0, "disagree": 3}, "on_each_pair's_order": {"agree": 0, "disagree": 0, "too_close_to_tell": 3}}, "HSE06-D3(BJ) against r²SCAN+rVV10": {"on_each_member's_sign": {"agree": 3, "disagree": 0}, "on_each_pair's_order": {"agree": 0, "disagree": 0, "too_close_to_tell": 3}, "mean_difference": -0.15, "mean_absolute_difference_as_percent_of_the_mean_size": 112.5, "mean_absolute_difference_in_changes_between_members_as_percent_of_their_mean_size": null}, "rev-vdW-DF2 against r²SCAN+rVV10": {"on_each_member's_sign": {"agree": 3, "disagree": 0}, "on_each_pair's_order": {"agree": 0, "disagree": 0, "too_close_to_tell": 3}, "mean_difference": 0.05, "mean_absolute_difference_as_percent_of_the_mean_size": 37.5, "mean_absolute_difference_in_changes_between_members_as_percent_of_their_mean_size": null}, "ωB97M-V against r²SCAN+rVV10": {"on_each_member's_sign": {"agree": 3, "disagree": 0}, "on_each_pair's_order": {"agree": 0, "disagree": 0, "too_close_to_tell": 3}, "mean_difference": -0.0567, "mean_absolute_difference_as_percent_of_the_mean_size": 42.5, "mean_absolute_difference_in_changes_between_members_as_percent_of_their_mean_size": null}, "RPBE against r²SCAN+rVV10": {"on_each_member's_sign": {"agree": 0, "disagree": 3}, "on_each_pair's_order": {"agree": 0, "disagree": 0, "too_close_to_tell": 3}, "mean_difference": 0.227, "mean_absolute_difference_as_percent_of_the_mean_size": 170.0, "mean_absolute_difference_in_changes_between_members_as_percent_of_their_mean_size": null}}}, {"quantity": "the energy for the atom to leave with its ligands, in eV", "methods_and_checks": ["A model of a step in thermal atomic layer etching. Materials and reagents are varied systematically, so this pair needn't be a known or workable etch. Each value is the energy of its equation's right side less the left, so a large positive one is a very unfavourable step. What isn't in square brackets is a gas. Each gas is the one written molecule, though some would condense or form dimers, as those of Al and Ga do strongly. Plane-wave PAW DFT, with no zero-point terms. Learned potentials proposed the structures, r²SCAN+rVV10 converged them, and any other method is a single point on those. RPBE has no dispersion term, so can put a state that dispersion binds, as it does a large adsorbed molecule, far too high. This sort missed our check against the temperatures at which chlorosilanes and TiCl₄ begin to etch fluoride powders, which tests only an order. Over 17 cases, the energy of an atom's whole removal from one flat face in r²SCAN+rVV10 put 28 of 38 like pairs (74%) in the measured order, where the mark was 75% and chance gives 50%. Those cases rest on seven slabs, and no other ligand or sort of surface was tested. With two or more ligands on the atom, one search alone can miss a far lower form. "], "members": [{"member": "1", "note": "[La with 1 Cl] → [vacancy] + LaF₂Cl.", "r²SCAN+rVV10": 6.46, "HSE06-D3(BJ)": 6.11, "rev-vdW-DF2": 5.49, "RPBE": 3.03, "ωB97M-V": 6.71}, {"member": "2", "note": "[La with 2 Cl] → [vacancy] + LaFCl₂.", "r²SCAN+rVV10": 6.64, "HSE06-D3(BJ)": 6.38, "rev-vdW-DF2": 5.69, "RPBE": 3.03, "ωB97M-V": 6.93}, {"member": "3", "note": "[La with 3 Cl] → [vacancy] + LaCl₃.", "r²SCAN+rVV10": 6.86, "HSE06-D3(BJ)": 6.67, "rev-vdW-DF2": 5.91, "RPBE": 3.08, "ωB97M-V": 7.21}], "agreement": {"margin": 0.03, "all methods but RPBE": {"on_each_member's_sign": {"agree": 3, "disagree": 0}, "on_each_pair's_order": {"agree": 3, "disagree": 0}}, "all methods": {"on_each_member's_sign": {"agree": 3, "disagree": 0}, "on_each_pair's_order": {"agree": 2, "disagree": 0, "too_close_to_tell": 1}}, "HSE06-D3(BJ) against r²SCAN+rVV10": {"on_each_member's_sign": {"agree": 3, "disagree": 0}, "on_each_pair's_order": {"agree": 3, "disagree": 0}, "mean_difference": -0.267, "mean_absolute_difference_as_percent_of_the_mean_size": 4.0, "mean_absolute_difference_in_changes_between_members_as_percent_of_their_mean_size": 40.0}, "rev-vdW-DF2 against r²SCAN+rVV10": {"on_each_member's_sign": {"agree": 3, "disagree": 0}, "on_each_pair's_order": {"agree": 3, "disagree": 0}, "mean_difference": -0.957, "mean_absolute_difference_as_percent_of_the_mean_size": 14.4, "mean_absolute_difference_in_changes_between_members_as_percent_of_their_mean_size": 5.0}, "ωB97M-V against r²SCAN+rVV10": {"on_each_member's_sign": {"agree": 3, "disagree": 0}, "on_each_pair's_order": {"agree": 3, "disagree": 0}, "mean_difference": 0.297, "mean_absolute_difference_as_percent_of_the_mean_size": 4.5, "mean_absolute_difference_in_changes_between_members_as_percent_of_their_mean_size": 25.0}, "RPBE against r²SCAN+rVV10": {"on_each_member's_sign": {"agree": 3, "disagree": 0}, "on_each_pair's_order": {"agree": 2, "disagree": 0, "too_close_to_tell": 1}, "mean_difference": -3.61, "mean_absolute_difference_as_percent_of_the_mean_size": 54.2, "mean_absolute_difference_in_changes_between_members_as_percent_of_their_mean_size": 87.5}}}, {"quantity": "the energy of the whole removal from this site, in eV", "methods_and_checks": ["A model of a step in thermal atomic layer etching. Materials and reagents are varied systematically, so this pair needn't be a known or workable etch. Each value is the energy of its equation's right side less the left, so a large positive one is a very unfavourable step. What isn't in square brackets is a gas. Each gas is the one written molecule, though some would condense or form dimers, as those of Al and Ga do strongly. Plane-wave PAW DFT, with no zero-point terms. Learned potentials proposed the structures, r²SCAN+rVV10 converged them, and any other method is a single point on those. RPBE has no dispersion term, so can put a state that dispersion binds, as it does a large adsorbed molecule, far too high. This sort missed our check against the temperatures at which chlorosilanes and TiCl₄ begin to etch fluoride powders, which tests only an order. Over 17 cases, the energy of an atom's whole removal from one flat face in r²SCAN+rVV10 put 28 of 38 like pairs (74%) in the measured order, where the mark was 75% and chance gives 50%. Those cases rest on seven slabs, and no other ligand or sort of surface was tested. With two or more ligands on the atom, one search alone can miss a far lower form. "], "members": [{"member": "1", "note": "[surface] + HCl → [vacancy] + LaF₂Cl + HF.", "r²SCAN+rVV10": 6.3, "HSE06-D3(BJ)": 5.81, "rev-vdW-DF2": 5.39, "RPBE": 3.1, "ωB97M-V": 6.49}, {"member": "2", "note": "[surface] + 2 HCl → [vacancy] + LaFCl₂ + 2 HF.", "r²SCAN+rVV10": 6.36, "HSE06-D3(BJ)": 5.8, "rev-vdW-DF2": 5.51, "RPBE": 3.21, "ωB97M-V": 6.54}, {"member": "3", "note": "[surface] + 3 HCl → [vacancy] + LaCl₃ + 3 HF.", "r²SCAN+rVV10": 6.46, "HSE06-D3(BJ)": 5.82, "rev-vdW-DF2": 5.66, "RPBE": 3.37, "ωB97M-V": 6.64}], "agreement": {"margin": 0.03, "all methods but RPBE": {"on_each_member's_sign": {"agree": 3, "disagree": 0}, "on_each_pair's_order": {"agree": 0, "disagree": 0, "too_close_to_tell": 3}}, "all methods": {"on_each_member's_sign": {"agree": 3, "disagree": 0}, "on_each_pair's_order": {"agree": 0, "disagree": 0, "too_close_to_tell": 3}}, "HSE06-D3(BJ) against r²SCAN+rVV10": {"on_each_member's_sign": {"agree": 3, "disagree": 0}, "on_each_pair's_order": {"agree": 0, "disagree": 0, "too_close_to_tell": 3}, "mean_difference": -0.563, "mean_absolute_difference_as_percent_of_the_mean_size": 8.8, "mean_absolute_difference_in_changes_between_members_as_percent_of_their_mean_size": 93.7}, "rev-vdW-DF2 against r²SCAN+rVV10": {"on_each_member's_sign": {"agree": 3, "disagree": 0}, "on_each_pair's_order": {"agree": 3, "disagree": 0}, "mean_difference": -0.853, "mean_absolute_difference_as_percent_of_the_mean_size": 13.4, "mean_absolute_difference_in_changes_between_members_as_percent_of_their_mean_size": 68.8}, "ωB97M-V against r²SCAN+rVV10": {"on_each_member's_sign": {"agree": 3, "disagree": 0}, "on_each_pair's_order": {"agree": 3, "disagree": 0}, "mean_difference": 0.183, "mean_absolute_difference_as_percent_of_the_mean_size": 2.9, "mean_absolute_difference_in_changes_between_members_as_percent_of_their_mean_size": 6.3}, "RPBE against r²SCAN+rVV10": {"on_each_member's_sign": {"agree": 3, "disagree": 0}, "on_each_pair's_order": {"agree": 3, "disagree": 0}, "mean_difference": -3.15, "mean_absolute_difference_as_percent_of_the_mean_size": 49.4, "mean_absolute_difference_in_changes_between_members_as_percent_of_their_mean_size": 68.7}}}, {"quantity": "the energy of the whole removal from the bulk crystal, in eV", "methods_and_checks": ["A model of a step in thermal atomic layer etching. Materials and reagents are varied systematically, so this pair needn't be a known or workable etch. Each value is the energy of its equation's right side less the left, so a large positive one is a very unfavourable step. What isn't in square brackets is a gas. Each gas is the one written molecule, though some would condense or form dimers, as those of Al and Ga do strongly. Plane-wave PAW DFT, with no zero-point terms. Learned potentials proposed the structures, r²SCAN+rVV10 converged them, and any other method is a single point on those. RPBE has no dispersion term, so can put a state that dispersion binds, as it does a large adsorbed molecule, far too high. This sort missed our check against the temperatures at which chlorosilanes and TiCl₄ begin to etch fluoride powders, which tests only an order. Over 17 cases, the energy of an atom's whole removal from one flat face in r²SCAN+rVV10 put 28 of 38 like pairs (74%) in the measured order, where the mark was 75% and chance gives 50%. Those cases rest on seven slabs, and no other ligand or sort of surface was tested. With two or more ligands on the atom, one search alone can miss a far lower form. "], "members": [{"member": "1", "note": "[La's share of the crystal] + HCl → LaF₂Cl + HF.", "r²SCAN+rVV10": 4.57, "HSE06-D3(BJ)": 4.34, "rev-vdW-DF2": 4.0, "RPBE": 2.44, "ωB97M-V": 4.72}, {"member": "2", "note": "[La's share of the crystal] + 2 HCl → LaFCl₂ + 2 HF.", "r²SCAN+rVV10": 4.62, "HSE06-D3(BJ)": 4.33, "rev-vdW-DF2": 4.12, "RPBE": 2.55, "ωB97M-V": 4.77}, {"member": "3", "note": "[La's share of the crystal] + 3 HCl → LaCl₃ + 3 HF.", "r²SCAN+rVV10": 4.72, "HSE06-D3(BJ)": 4.36, "rev-vdW-DF2": 4.27, "RPBE": 2.7, "ωB97M-V": 4.87}], "agreement": {"margin": 0.03, "all methods but RPBE": {"on_each_member's_sign": {"agree": 3, "disagree": 0}, "on_each_pair's_order": {"agree": 0, "disagree": 0, "too_close_to_tell": 3}}, "all methods": {"on_each_member's_sign": {"agree": 3, "disagree": 0}, "on_each_pair's_order": {"agree": 0, "disagree": 0, "too_close_to_tell": 3}}, "HSE06-D3(BJ) against r²SCAN+rVV10": {"on_each_member's_sign": {"agree": 3, "disagree": 0}, "on_each_pair's_order": {"agree": 0, "disagree": 0, "too_close_to_tell": 3}, "mean_difference": -0.293, "mean_absolute_difference_as_percent_of_the_mean_size": 6.3, "mean_absolute_difference_in_changes_between_members_as_percent_of_their_mean_size": 86.7}, "rev-vdW-DF2 against r²SCAN+rVV10": {"on_each_member's_sign": {"agree": 3, "disagree": 0}, "on_each_pair's_order": {"agree": 3, "disagree": 0}, "mean_difference": -0.507, "mean_absolute_difference_as_percent_of_the_mean_size": 10.9, "mean_absolute_difference_in_changes_between_members_as_percent_of_their_mean_size": 80.0}, "ωB97M-V against r²SCAN+rVV10": {"on_each_member's_sign": {"agree": 3, "disagree": 0}, "on_each_pair's_order": {"agree": 3, "disagree": 0}, "mean_difference": 0.15, "mean_absolute_difference_as_percent_of_the_mean_size": 3.2, "mean_absolute_difference_in_changes_between_members_as_percent_of_their_mean_size": 0.0}, "RPBE against r²SCAN+rVV10": {"on_each_member's_sign": {"agree": 3, "disagree": 0}, "on_each_pair's_order": {"agree": 3, "disagree": 0}, "mean_difference": -2.07, "mean_absolute_difference_as_percent_of_the_mean_size": 44.7, "mean_absolute_difference_in_changes_between_members_as_percent_of_their_mean_size": 73.3}}}, {"quantity": "the energy to take up the last ligand from another reagent, in eV", "methods_and_checks": ["A model of a step in thermal atomic layer etching. Materials and reagents are varied systematically, so this pair needn't be a known or workable etch. Each value is the energy of its equation's right side less the left, so a large positive one is a very unfavourable step. What isn't in square brackets is a gas. Each gas is the one written molecule, though some would condense or form dimers, as those of Al and Ga do strongly. Plane-wave PAW DFT, with no zero-point terms. Learned potentials proposed the structures, r²SCAN+rVV10 converged them, and any other method is a single point on those. RPBE has no dispersion term, so can put a state that dispersion binds, as it does a large adsorbed molecule, far too high. This sort missed our check against the temperatures at which chlorosilanes and TiCl₄ begin to etch fluoride powders, which tests only an order. Over 17 cases, the energy of an atom's whole removal from one flat face in r²SCAN+rVV10 put 28 of 38 like pairs (74%) in the measured order, where the mark was 75% and chance gives 50%. Those cases rest on seven slabs, and no other ligand or sort of surface was tested. With two or more ligands on the atom, one search alone can miss a far lower form. "], "members": [{"member": "1", "note": "[surface] + SiCl₄ → [La with 1 Cl] + SiFCl₃.", "r²SCAN+rVV10": -0.7, "HSE06-D3(BJ)": -0.73, "rev-vdW-DF2": -0.58, "RPBE": -0.39, "ωB97M-V": -0.74}, {"member": "2", "note": "[La with 1 Cl] + SiCl₄ → [La with 2 Cl] + SiFCl₃.", "r²SCAN+rVV10": -0.68, "HSE06-D3(BJ)": -0.72, "rev-vdW-DF2": -0.56, "RPBE": -0.35, "ωB97M-V": -0.69}, {"member": "3", "note": "[La with 2 Cl] + SiCl₄ → [La with 3 Cl] + SiFCl₃.", "r²SCAN+rVV10": -0.66, "HSE06-D3(BJ)": -0.7, "rev-vdW-DF2": -0.55, "RPBE": -0.36, "ωB97M-V": -0.7}], "agreement": {"margin": 0.03, "all methods but RPBE": {"on_each_member's_sign": {"agree": 3, "disagree": 0}, "on_each_pair's_order": {"agree": 0, "disagree": 0, "too_close_to_tell": 3}}, "all methods": {"on_each_member's_sign": {"agree": 3, "disagree": 0}, "on_each_pair's_order": {"agree": 0, "disagree": 0, "too_close_to_tell": 3}}, "HSE06-D3(BJ) against r²SCAN+rVV10": {"on_each_member's_sign": {"agree": 3, "disagree": 0}, "on_each_pair's_order": {"agree": 0, "disagree": 0, "too_close_to_tell": 3}, "mean_difference": -0.0367, "mean_absolute_difference_as_percent_of_the_mean_size": 5.4, "mean_absolute_difference_in_changes_between_members_as_percent_of_their_mean_size": null}, "rev-vdW-DF2 against r²SCAN+rVV10": {"on_each_member's_sign": {"agree": 3, "disagree": 0}, "on_each_pair's_order": {"agree": 0, "disagree": 0, "too_close_to_tell": 3}, "mean_difference": 0.117, "mean_absolute_difference_as_percent_of_the_mean_size": 17.2, "mean_absolute_difference_in_changes_between_members_as_percent_of_their_mean_size": null}, "ωB97M-V against r²SCAN+rVV10": {"on_each_member's_sign": {"agree": 3, "disagree": 0}, "on_each_pair's_order": {"agree": 1, "disagree": 0, "too_close_to_tell": 2}, "mean_difference": -0.03, "mean_absolute_difference_as_percent_of_the_mean_size": 4.4, "mean_absolute_difference_in_changes_between_members_as_percent_of_their_mean_size": null}, "RPBE against r²SCAN+rVV10": {"on_each_member's_sign": {"agree": 3, "disagree": 0}, "on_each_pair's_order": {"agree": 0, "disagree": 0, "too_close_to_tell": 3}, "mean_difference": 0.313, "mean_absolute_difference_as_percent_of_the_mean_size": 46.1, "mean_absolute_difference_in_changes_between_members_as_percent_of_their_mean_size": null}}}, {"quantity": "the energy of the whole removal from this site by that reagent, in eV", "methods_and_checks": ["A model of a step in thermal atomic layer etching. Materials and reagents are varied systematically, so this pair needn't be a known or workable etch. Each value is the energy of its equation's right side less the left, so a large positive one is a very unfavourable step. What isn't in square brackets is a gas. Each gas is the one written molecule, though some would condense or form dimers, as those of Al and Ga do strongly. Plane-wave PAW DFT, with no zero-point terms. Learned potentials proposed the structures, r²SCAN+rVV10 converged them, and any other method is a single point on those. RPBE has no dispersion term, so can put a state that dispersion binds, as it does a large adsorbed molecule, far too high. This sort missed our check against the temperatures at which chlorosilanes and TiCl₄ begin to etch fluoride powders, which tests only an order. Over 17 cases, the energy of an atom's whole removal from one flat face in r²SCAN+rVV10 put 28 of 38 like pairs (74%) in the measured order, where the mark was 75% and chance gives 50%. Those cases rest on seven slabs, and no other ligand or sort of surface was tested. With two or more ligands on the atom, one search alone can miss a far lower form. "], "members": [{"member": "1", "note": "[surface] + SiCl₄ → [vacancy] + LaF₂Cl + SiFCl₃.", "r²SCAN+rVV10": 5.76, "HSE06-D3(BJ)": 5.38, "rev-vdW-DF2": 4.91, "RPBE": 2.64, "ωB97M-V": 5.97}, {"member": "2", "note": "[surface] + 2 SiCl₄ → [vacancy] + LaFCl₂ + 2 SiFCl₃.", "r²SCAN+rVV10": 5.27, "HSE06-D3(BJ)": 4.93, "rev-vdW-DF2": 4.55, "RPBE": 2.29, "ωB97M-V": 5.5}, {"member": "3", "note": "[surface] + 3 SiCl₄ → [vacancy] + LaCl₃ + 3 SiFCl₃.", "r²SCAN+rVV10": 4.83, "HSE06-D3(BJ)": 4.52, "rev-vdW-DF2": 4.23, "RPBE": 1.98, "ωB97M-V": 5.08}], "agreement": {"margin": 0.03, "all methods but RPBE": {"on_each_member's_sign": {"agree": 3, "disagree": 0}, "on_each_pair's_order": {"agree": 3, "disagree": 0}}, "all methods": {"on_each_member's_sign": {"agree": 3, "disagree": 0}, "on_each_pair's_order": {"agree": 3, "disagree": 0}}, "HSE06-D3(BJ) against r²SCAN+rVV10": {"on_each_member's_sign": {"agree": 3, "disagree": 0}, "on_each_pair's_order": {"agree": 3, "disagree": 0}, "mean_difference": -0.343, "mean_absolute_difference_as_percent_of_the_mean_size": 6.5, "mean_absolute_difference_in_changes_between_members_as_percent_of_their_mean_size": 7.5}, "rev-vdW-DF2 against r²SCAN+rVV10": {"on_each_member's_sign": {"agree": 3, "disagree": 0}, "on_each_pair's_order": {"agree": 3, "disagree": 0}, "mean_difference": -0.723, "mean_absolute_difference_as_percent_of_the_mean_size": 13.7, "mean_absolute_difference_in_changes_between_members_as_percent_of_their_mean_size": 26.9}, "ωB97M-V against r²SCAN+rVV10": {"on_each_member's_sign": {"agree": 3, "disagree": 0}, "on_each_pair's_order": {"agree": 3, "disagree": 0}, "mean_difference": 0.23, "mean_absolute_difference_as_percent_of_the_mean_size": 4.4, "mean_absolute_difference_in_changes_between_members_as_percent_of_their_mean_size": 4.3}, "RPBE against r²SCAN+rVV10": {"on_each_member's_sign": {"agree": 3, "disagree": 0}, "on_each_pair's_order": {"agree": 3, "disagree": 0}, "mean_difference": -2.98, "mean_absolute_difference_as_percent_of_the_mean_size": 56.4, "mean_absolute_difference_in_changes_between_members_as_percent_of_their_mean_size": 29.0}}}]}